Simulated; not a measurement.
{"material": "amorphous SiO₂/largely crystalline HfO₂ with an oxide layer of 50% Ce and 50% Ge", "family": "dipole layers between amorphous silica and largely crystalline hafnia", "design": {"dopant": "Ge", "codopant": "Ce", "share": 50}, "added_cations_1e14_per_cm2": {"Ce": 3.63, "Ge": 3.63}, "method": "Learned potentials made this structure. NEP89 quenched the two films, and PET-MAD relaxed them, and then, with every mass set to 25 u, melted the middle of the stack at 5000 K, held it at 3200 K for 4.5 ps, cooled it to 1400 K in 9 ps and then to 100 K, and relaxed it. r²SCAN at 500 eV (PAW, Γ point, dipole correction) then relaxed it for up to 12 steps, towards 0.12 eV/Å. Atoms tagged 0 stayed where the potentials put them, and those tagged 2 moved as one body. The undoped stacks' and crystalline oxides' values were calculated beforehand in the DFT code, with the same PAW files. A threshold shift is the vacuum step of a blank, which is the same stack with a layer of HfO₂, less this stack's.", "check_against_measurements": "This method missed its check: for six elements, differences between mean shifts were 0.32 V off, where 0.25 was allowed and predicting no change gives 0.44. That supports a large change's direction, and not its size. The other quantities are unchecked. No measured shift was compared for Ce. No measured shift was compared for Ge.", "limits": "There is no silicon channel, gate metal or fixed charge, and the layer was put at the interface by hand. The potentials have no explicit long-range electrostatics. PET-MAD's energies favour large dipoles more than r²SCAN's do, so it probably exaggerates differences between layers. The slab's free faces can set its gap. The melt's height is fixed by an assumed volume for each oxide, which the added thickness mostly repeats.", "note": "This is one small glass. Its step scatters from glass to glass by 0.6 to 1.2 V, depending on the layer, so only the mean of many is a prediction. A state's shares are as the DFT code divides it among the atoms, and another division would give other shares.", "zero_of_the_shifts": "The blank only adds HfO₂ to HfO₂, which should shift nothing, yet its vacuum step lies 0.26 ± 0.05 V from that of the stack with no layer, for an unknown cause. So the zero of these shifts is unsure by about that much, and those from the blank were mostly more negative than the measured ones.", "threshold_shift_of_all_cells_V": {"mean": -0.392, "standard_error": 0.061, "cells": 122, "mean_from_the_stack_with_no_layer": -0.126}, "r2SCAN": {"vacuum_step_hafnia_less_silica_eV": -1.3, "slab_gap_eV": 1.636, "highest_filled_state_shares": {"Si": 0.0, "O": 0.9, "Hf": 0.02, "Ce": 0.07, "Ge": 0.01}, "lowest_empty_state_shares": {"Si": 0.0, "O": 0.05, "Hf": 0.0, "Ce": 0.95, "Ge": 0.0}, "threshold_shift_V": -0.226, "largest_force_left_eV_per_angstrom": 0.091, "dopants": {"Ce": {"effective_coordination_number": 4.23, "oxygen_bond_angstrom": 2.196, "share_of_its_oxygens_on_Si": 0.44, "share_of_its_oxygens_on_Hf": 0.39}, "Ge": {"effective_coordination_number": 3.97, "oxygen_bond_angstrom": 1.743, "share_of_its_oxygens_on_Si": 0.23, "share_of_its_oxygens_on_Hf": 0.31}}, "Si_O_Si_bridges": 42, "oxygens_on_one_Si": 12, "O_O_bonds": 0}, "structure_from_the_learned_potentials": {"cell_angstrom": [10.5, 10.5, 30.0], "elements": "Si Si O O Si O Si O Si Si O O O O O O Si O O Si O O Si O O O O O Si O O O O Si O O Si Si O O Si O Si Si O O Si Si O O O O O O Si O O O O O O O Si O O Si O Si Si O O Si O O O Hf Hf O Hf Hf O Hf Hf O O O O O O Hf O O O O O O O O O Hf Hf O O O Hf Hf O O O Hf O O O O Hf O Hf O O Hf Hf O Hf Hf Hf Hf O O O O O Hf O Hf O O O O O Hf O O O Hf Ce O O O Ge O O Ge O O O Ge Ce O O O Ce Ce O O Ge O O O", "tags": "101011110001111000100001101100000001100111100011101010011100011000010001112212221112122122111221222121121112122221211122121121211122221121211122111111111111111111111111", "positions_angstrom": [[10.073, 4.627, 11.01], [3.743, 7.962, 6.463], [9.187, 7.512, 10.858], [6.683, 7.696, 8.358], [8.037, 6.489, 11.569], [10.303, 5.603, 9.694], [7.031, 10.165, 12.055], [2.728, 5.634, 9.521], [7.82, 4.75, 7.516], [2.595, 2.684, 7.793], [5.491, 1.182, 6.63], [6.867, 1.203, 12.514], [6.424, 5.829, 17.397], [4.777, 3.036, 12.951], [5.996, 10.002, 10.781], [7.615, 5.301, 9.035], [2.109, 6.927, 8.773], [10.08, 1.79, 8.629], [6.83, 7.269, 15.226], [6.416, 6.373, 9.243], [4.412, 10.348, 8.592], [3.906, 3.559, 8.112], [4.159, 0.345, 7.055], [0.768, 7.591, 13.863], [6.971, 3.129, 14.477], [9.396, 4.462, 7.353], [3.887, 4.995, 15.964], [4.216, 1.488, 10.832], [6.806, 7.455, 6.746], [1.114, 6.364, 7.641], [6.284, 1.548, 9.126], [2.072, 2.208, 9.229], [2.573, 7.153, 5.611], [4.028, 4.717, 9.233], [5.128, 5.672, 8.58], [10.413, 3.11, 10.673], [10.101, 7.22, 9.533], [6.64, 1.864, 7.56], [7.368, 5.939, 6.491], [0.452, 5.008, 12.3], [2.345, 7.538, 13.36], [8.548, 4.962, 11.47], [2.334, 4.471, 16.058], [9.496, 8.738, 6.818], [3.752, 9.564, 6.163], [1.523, 3.654, 7.119], [3.978, 2.934, 11.573], [0.592, 1.859, 9.898], [4.566, 4.084, 10.591], [0.493, 5.216, 5.423], [9.013, 8.91, 14.56], [6.892, 3.44, 7.283], [8.905, 1.626, 16.043], [9.544, 8.254, 8.38], [1.056, 6.641, 6.049], [6.595, 6.713, 10.821], [1.139, 7.787, 9.773], [0.653, 0.555, 10.85], [3.296, 7.754, 8.028], [2.926, 1.389, 6.902], [8.011, 1.134, 7.163], [10.119, 9.712, 17.203], [1.909, 4.683, 12.928], [10.473, 7.84, 5.866], [5.292, 7.533, 6.131], [9.605, 1.288, 7.135], [10.063, 10.273, 6.753], [5.194, 0.582, 9.864], [0.107, 3.94, 6.415], [7.954, 8.522, 6.276], [10.096, 2.412, 6.027], [7.662, 8.167, 14.096], [5.721, 2.657, 20.747], [0.715, 0.834, 18.926], [1.898, 4.168, 22.76], [8.618, 0.667, 24.142], [7.135, 2.365, 19.315], [4.617, 7.673, 22.566], [3.371, 0.669, 24.151], [6.032, 2.419, 23.041], [3.167, 9.375, 20.238], [1.687, 9.545, 18.735], [1.89, 2.562, 18.809], [9.869, 4.171, 22.556], [0.525, 2.457, 20.93], [9.868, 0.67, 22.559], [4.667, 2.422, 24.518], [5.675, 9.451, 20.95], [4.617, 0.673, 22.564], [0.785, 5.919, 23.041], [1.786, 4.344, 14.509], [8.518, 9.532, 20.667], [8.532, 2.366, 20.759], [9.866, 7.67, 22.556], [1.898, 7.671, 22.761], [5.824, 0.642, 19.096], [9.916, 2.422, 24.516], [7.476, 9.42, 24.565], [7.475, 5.915, 24.57], [7.059, 9.372, 19.294], [6.032, 9.419, 23.043], [7.194, 9.894, 17.168], [0.496, 4.138, 18.947], [2.225, 2.42, 24.577], [9.74, 7.734, 20.432], [9.844, 0.73, 20.468], [0.526, 5.922, 20.859], [2.226, 9.42, 24.576], [0.536, 9.465, 20.836], [3.37, 7.669, 24.153], [7.147, 0.669, 22.75], [4.617, 4.177, 22.566], [1.897, 0.669, 22.763], [3.174, 2.35, 20.539], [0.785, 2.419, 23.045], [5.132, 0.974, 14.844], [7.123, 6.095, 19.314], [1.676, 5.793, 16.871], [9.917, 9.416, 24.516], [8.621, 7.666, 24.142], [9.637, 4.169, 20.466], [7.474, 2.417, 24.564], [4.262, 0.611, 20.392], [4.284, 7.643, 20.408], [0.784, 9.418, 23.044], [1.764, 5.879, 19.112], [7.148, 4.169, 22.751], [3.315, 7.178, 18.643], [8.296, 7.728, 18.964], [3.222, 0.765, 18.48], [7.144, 7.667, 22.758], [3.37, 4.169, 24.152], [9.916, 5.917, 24.513], [8.62, 4.167, 24.14], [7.948, 4.186, 19.07], [8.474, 4.492, 16.039], [4.667, 5.92, 24.528], [5.825, 7.752, 19.138], [2.224, 5.92, 24.572], [4.16, 4.189, 20.581], [3.124, 5.949, 20.817], [5.696, 5.713, 20.74], [4.669, 9.422, 24.522], [6.03, 5.917, 23.049], [4.146, 7.044, 16.5], [8.61, 9.963, 11.729], [2.489, 3.426, 12.028], [8.497, 0.831, 18.791], [7.698, 6.065, 16.229], [2.037, 8.882, 16.908], [2.1, 3.062, 16.846], [7.715, 2.94, 16.019], [8.575, 5.973, 20.744], [9.183, 6.849, 16.63], [2.724, 6.08, 12.704], [8.741, 0.216, 17.067], [0.114, 9.358, 12.104], [4.737, 9.06, 16.895], [0.655, 7.68, 18.92], [6.575, 2.454, 17.282], [0.32, 7.916, 16.03], [4.97, 0.513, 16.866], [3.152, 4.283, 18.876], [2.195, 8.777, 12.291], [5.92, 2.007, 13.709], [3.309, 7.721, 14.64], [6.637, 9.145, 13.276], [8.04, 6.943, 13.079]]}, "structure_after_r2SCAN": {"cell_angstrom": [10.5, 10.5, 30.0], "elements": "Si Si O O Si O Si O Si Si O O O O O O Si O O Si O O Si O O O O O Si O O O O Si O O Si Si O O Si O Si Si O O Si Si O O O O O O Si O O O O O O O Si O O Si O Si Si O O Si O O O Hf Hf O Hf Hf O Hf Hf O O O O O O Hf O O O O O O O O O Hf Hf O O O Hf Hf O O O Hf O O O O Hf O Hf O O Hf Hf O Hf Hf Hf Hf O O O O O Hf O Hf O O O O O Hf O O O Hf Ce O O O Ge O O Ge O O O Ge Ce O O O Ce Ce O O Ge O O O", "tags": "101011110001111000100001101100000001100111100011101010011100011000010001112212221112122122111221222121121112122221211122121121211122221121211122111111111111111111111111", "positions_angstrom": [[10.127, 4.718, 11.029], [3.743, 7.962, 6.463], [9.214, 7.546, 10.875], [6.683, 7.696, 8.358], [8.055, 6.554, 11.586], [10.288, 5.642, 9.674], [7.146, 10.334, 11.861], [2.72, 5.624, 9.519], [7.82, 4.75, 7.516], [2.595, 2.684, 7.793], [5.491, 1.182, 6.63], [7.086, 1.422, 12.207], [6.579, 6.428, 17.395], [4.889, 3.04, 12.959], [5.981, 10.055, 10.75], [7.615, 5.301, 9.035], [2.109, 6.927, 8.773], [10.08, 1.79, 8.629], [7.035, 7.808, 15.242], [6.416, 6.373, 9.243], [4.412, 10.348, 8.592], [3.906, 3.559, 8.112], [4.159, 0.345, 7.055], [1.034, 7.83, 13.97], [7.321, 3.461, 14.146], [9.396, 4.462, 7.353], [4.061, 5.565, 15.925], [4.21, 1.55, 10.84], [6.806, 7.455, 6.746], [1.114, 6.364, 7.641], [6.284, 1.548, 9.126], [2.072, 2.208, 9.229], [2.573, 7.153, 5.611], [4.028, 4.717, 9.233], [5.128, 5.672, 8.58], [10.464, 3.2, 10.677], [10.109, 7.256, 9.543], [6.64, 1.864, 7.56], [7.368, 5.939, 6.491], [0.581, 5.19, 12.239], [2.54, 7.811, 13.302], [8.614, 5.037, 11.548], [2.512, 5.048, 16.028], [9.496, 8.738, 6.818], [3.752, 9.564, 6.163], [1.523, 3.654, 7.119], [4.04, 2.999, 11.607], [0.588, 1.922, 9.897], [4.618, 4.114, 10.584], [0.493, 5.216, 5.423], [9.251, 9.155, 14.206], [6.892, 3.44, 7.283], [9.137, 2.183, 15.9], [9.544, 8.254, 8.38], [1.056, 6.641, 6.049], [6.617, 6.724, 10.82], [1.153, 7.804, 9.765], [0.674, 0.665, 10.897], [3.296, 7.754, 8.028], [2.926, 1.389, 6.902], [8.011, 1.134, 7.163], [10.336, 10.32, 17.088], [2.042, 4.953, 12.903], [10.473, 7.84, 5.866], [5.292, 7.533, 6.131], [9.605, 1.288, 7.135], [10.063, 10.273, 6.753], [5.158, 0.625, 9.854], [0.107, 3.94, 6.415], [7.954, 8.522, 6.276], [10.096, 2.412, 6.027], [7.812, 8.462, 13.948], [5.949, 3.427, 20.631], [0.896, 1.515, 18.839], [2.081, 4.902, 22.69], [8.8, 1.401, 24.072], [7.352, 3.096, 19.194], [4.799, 8.407, 22.497], [3.554, 1.403, 24.082], [6.214, 3.153, 22.972], [3.355, 10.036, 20.125], [1.89, 10.24, 18.603], [2.074, 3.233, 18.82], [10.051, 4.906, 22.486], [0.728, 3.168, 20.844], [10.05, 1.404, 22.49], [4.85, 3.157, 24.448], [5.845, 10.176, 20.877], [4.799, 1.407, 22.494], [0.967, 6.653, 22.972], [1.926, 4.771, 14.512], [8.707, 10.28, 20.598], [8.716, 3.075, 20.666], [10.048, 8.405, 22.487], [2.08, 8.405, 22.692], [6.026, 1.37, 19.024], [10.098, 3.156, 24.446], [7.658, 10.154, 24.496], [7.657, 6.649, 24.501], [7.25, 10.076, 19.242], [6.214, 10.153, 22.974], [7.426, 10.533, 17.153], [0.701, 4.848, 18.91], [2.407, 3.154, 24.508], [9.954, 8.448, 20.366], [10.037, 1.441, 20.394], [0.718, 6.653, 20.794], [2.408, 10.154, 24.507], [0.727, 10.176, 20.756], [3.552, 8.404, 24.084], [7.329, 1.403, 22.68], [4.8, 4.911, 22.496], [2.079, 1.404, 22.694], [3.391, 3.032, 20.497], [0.967, 3.153, 22.976], [5.787, 1.219, 14.814], [7.333, 6.815, 19.281], [1.85, 6.4, 16.794], [10.099, 10.15, 24.446], [8.803, 8.4, 24.073], [9.819, 4.885, 20.396], [7.656, 3.151, 24.495], [4.452, 1.276, 20.309], [4.483, 8.319, 20.332], [0.966, 10.153, 22.975], [1.975, 6.557, 19.08], [7.33, 4.904, 22.682], [3.553, 7.8, 18.561], [8.506, 8.445, 18.936], [3.409, 1.428, 18.422], [7.326, 8.401, 22.688], [3.552, 4.903, 24.083], [10.098, 6.651, 24.443], [8.802, 4.901, 24.071], [8.179, 4.912, 18.984], [8.563, 5.053, 15.78], [4.849, 6.654, 24.458], [6.039, 8.456, 19.08], [2.406, 6.654, 24.503], [4.375, 4.88, 20.518], [3.31, 6.644, 20.769], [5.887, 6.452, 20.688], [4.851, 10.156, 24.453], [6.212, 6.651, 22.98], [4.371, 7.65, 16.425], [8.674, 10.025, 11.454], [2.611, 3.609, 12.126], [8.735, 1.576, 18.687], [7.868, 6.586, 16.231], [2.248, 9.459, 16.803], [2.279, 3.666, 16.854], [7.913, 3.454, 15.771], [8.768, 6.684, 20.708], [9.346, 7.329, 16.726], [2.862, 6.34, 12.632], [8.972, 0.855, 17.03], [0.143, 9.471, 12.121], [4.911, 9.723, 16.891], [0.873, 8.361, 18.835], [6.809, 3.086, 17.108], [0.524, 8.374, 16.07], [5.198, 1.152, 16.795], [3.346, 4.96, 18.832], [2.251, 8.974, 12.185], [6.298, 2.224, 13.51], [3.613, 8.125, 14.462], [6.781, 9.439, 13.172], [8.008, 7.098, 13.071]]}, "run_times": ["melt and quench of 2 cells with the learned potential PET-MAD, 64 runs (168 atoms): 2,917 to 5,629 s each on 4 vCPUs (AMD EPYC, Intel Xeon).", "r²SCAN relaxation, 128 runs (168 atoms): 474 to 12,619 s each on 16 vCPUs (AMD EPYC, Intel Xeon).", "HSE06 single point, 4 runs (168 atoms): 518 to 1,249 s each on 16 vCPUs (AMD EPYC, Intel Xeon)."]}